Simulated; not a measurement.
{"formula": "Ba8RhAu2In", "space_group": "P2/m", "property": "Mössbauer parameters", "of": {"nucleus": "197Au"}, "method": {"name": "r²SCAN", "program": "dft", "known_error": "Those of linear gold(I) were 11 to 38% too small, and those of square-planar gold(III) up to 1.9 mm/s off, most of all where the measured one is near zero."}, "notes": ["Spin–orbit coupling is left out, which can move the gradients at and beside Au and In. In our tests it moved some heavy elements' by next to nothing, and Bi's in Bi₂Se₃ by over half.", "The line was fitted to shifts from −1.47 to +2.45 mm/s, so one outside that range may be further off."], "values": {"sites": {"Au": {"isomer_shift_mm_per_s": null, "quadrupole_splitting_mm_per_s": -0.55, "Vzz_1e21_V_per_m2": -5.17, "asymmetry": 0.05, "Vzz_axis": "at 88° to its shortest bond (to Ba)"}}}, "structure": {"cell": {"a": 7.703, "b": 9.977, "c": 7.727, "beta": 91.72}, "sites": [["Ba", "2m", 0.2822, 0, 0.7087], ["Ba", "2n", 0.3046, 0.5, 0.6848], ["Ba", "4o", 0.1986, 0.2197, 0.1903], ["Rh", "1a", 0, 0, 0], ["Au", "2l", 0.5, 0.2439, 0.5], ["In", "1b", 0, 0.5, 0]], "relaxed_in": "r²SCAN", "starting_structure": "a calculated one from the Alexandria database"}, "ground_state": {"method": "r²SCAN", "program": "dft", "energy_above_hull_meV_per_atom": 59, "magnetic_order": "none"}, "notes_on_the_results": {"notes": ["The parameters are for atoms at rest. Velocities are for the γ ray of 77.3 keV. The splitting has the sign of eQVzz, for the ground level's tabulated quadrupole moment Q of +547 mb (Stone, IAEA, INDC(NDS)-0833, 2021).", "At Au the isomer shift comes out as +8.52 mm/s.", "By Löwdin's projections in the DFT code, Au's d orbitals hold 9.72 electrons, and dxy + dx²−y² − (dxz + dyz)/2 − dz² is −0.01, with z along the axis of Vzz. These counts move charge from anions to cations, so they compare only between sites with like neighbours, and to about 0.03 electron. A positive imbalance makes Vzz more positive, but uneven p orbitals, which aren't counted, often outweigh it.", "The isomer shift is against a source in Pt, from the density at the nucleus by a straight line that is fitted to the measured shifts of 12 sites. It misses those by nearly a fifth of their range, so the shift isn't given as a value."]}, "run_times": {"this_property": ["r²SCAN single point with electric field gradients (12 atoms, 350 k-points): 32 s on 16 vCPUs (Intel Xeon).", "r²SCAN single point with electric field gradients on a coarser k-mesh as a check (12 atoms, 150 k-points): 1.8 min on 4 vCPUs (Intel Xeon).", "r²SCAN single point (12 atoms, 150 k-points): 29 s on 16 vCPUs (AMD EPYC).", "Together these used 23 vCPU-minutes."]}}